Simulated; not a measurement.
{"formula": "Ca2IrZn3Ge4", "space_group": "P-4m2", "property": "relaxed structure and formation energy", "method": {"name": "r²SCAN", "program": "dft", "known_error": "On alloys and other crystals with few anions or none in our tests, it missed measured formation enthalpies by 0.05 eV per atom and volumes by 1.5% on average. Its competing phases and elements may have used any of our builds. Put on one zero, their energies agreed within 0.13 meV per atom in nine of ten, but about one magnetic run in fifty ended in another state."}, "notes": ["A learned potential took the relaxation's first steps, and DFT finished it. No distortion of lower symmetry was looked for, except any that an order of spins or orbitals brings, so the crystal may be unstable against one.", "The values with spin–orbit coupling rest on a further run, with no atom moved. All the others leave it out.", "The hull is built from a list of measured and predicted phases of these elements, in the same method. Most of those were relaxed by a learned potential and then loosely by DFT, which in a few left the potential's cell as it was.", "In our tests the cohesive energies of 22 transition metals missed by 0.4 eV per atom on average, and a compound carries its elements' errors in proportion.", "The states at the Fermi level are averaged over about 0.1 eV.", "A label such as Zn1 counts that element's sites, in the structure's order.", "The formation energy is relative to fcc Ca, fcc Ir, hcp Zn and diamond Ge.", "Our list of phases has no other structure of this formula, so none was compared."], "structure": {"cell": {"a": 4.188, "c": 10.631}, "sites": [["Ca", "2g", 0, 0.5, 0.243], ["Ir", "1a", 0, 0, 0], ["Zn", "1b", 0.5, 0.5, 0], ["Zn", "2g", 0, 0.5, 0.6387], ["Ge", "1c", 0.5, 0.5, 0.5], ["Ge", "1d", 0, 0, 0.5], ["Ge", "2g", 0, 0.5, 0.8688]], "relaxed_in": "r²SCAN", "before_relaxation": {"source": "a calculated one from the Alexandria database", "space_group": "P-4m2", "cell": {"a": 4.267, "c": 10.619}, "sites": [["Ca", "2g", 0, 0.5, 0.2425], ["Ir", "1a", 0, 0, 0], ["Zn", "1b", 0.5, 0.5, 0], ["Zn", "2g", 0, 0.5, 0.6383], ["Ge", "1c", 0.5, 0.5, 0.5], ["Ge", "1d", 0, 0, 0.5], ["Ge", "2g", 0, 0.5, 0.8703]]}}, "values": {"formation_energy_eV_per_atom": -0.385, "energy_above_hull_meV_per_atom": 95, "cohesive_energy_eV_per_atom": 3.51, "band_gap_eV": 0.0, "states_at_fermi_level_per_eV_per_atom": 0.37, "unenhanced_sommerfeld_coefficient_mJ_per_K2_per_mol_of_atoms": 0.87, "density_g_per_cm3": 6.76, "volume_Å3_per_atom": 18.64, "magnetic_order": "none", "formation_energy_with_spin_orbit_eV_per_atom": -0.382, "band_gap_with_spin_orbit_eV": 0.0, "states_at_fermi_level_with_spin_orbit_per_eV_per_atom": 0.38, "dimensions_of_bonding": 3, "is_polar": false, "nearest_neighbours_Å": {"Zn–Ge": 2.45, "Ir–Ge": 2.52, "Ca–Ge": 3.19}, "neighbours": {"Ca": "8 Ge (4 at 3.19 and 4 at 3.44 Å), 6 Zn (4 at 3.22 and 2 at 3.33 Å) and 2 Ir at 3.33 Å [1 more Ge at 3.98 Å]", "Ir": "4 Ge at 2.52 Å, 4 Zn at 2.96 Å and 4 Ca at 3.33 Å", "Zn1": "4 Ge at 2.52 Å, 4 Ir at 2.96 Å and 4 Ca at 3.33 Å", "Zn2": "5 Ge (1 at 2.45 and 4 at 2.56 Å) and 4 Ca at 3.22 Å", "Ge1 and Ge2": "4 Zn at 2.56 Å, 4 Ge at 2.96 Å and 4 Ca at 3.44 Å [distorted cuboctahedron]", "Ge3": "3 Zn (1 at 2.45 and 2 at 2.52 Å), 2 Ir at 2.52 Å and 4 Ca at 3.19 Å"}, "lowest_mixture_of_other_formulas": [{"formula": "CaZnGe", "space_group": "P6_3/mmc", "share_of_atoms": 0.523, "formation_energy_eV_per_atom": -0.624, "structure_is_from": "the Materials Project"}, {"formula": "CaIr3Ge7", "space_group": "R-3c", "share_of_atoms": 0.283, "formation_energy_eV_per_atom": -0.423, "structure_is_by_analogy": true}, {"formula": "Ir2Zn11", "space_group": "I-43m", "share_of_atoms": 0.149, "formation_energy_eV_per_atom": -0.225, "structure_is_from": "the Materials Project"}, {"formula": "Ge", "share_of_atoms": 0.046}], "energy_above_that_mixture_meV_per_atom": 95}, "notes_on_the_results": {"notes": ["No lower state came from starting with parallel or opposed spins."]}, "run_times": {"relaxation_and_ground_state": ["The learned potential PET-MAD, first guess at the structure, which DFT may not use (10 atoms): 13 s on 4 vCPUs (AMD EPYC).", "r²SCAN single point, 8 runs (10 atoms): from 11 s (64 k-points, spin-polarised) to 29 s (196 k-points, spin-polarised, light settings) on 4 vCPUs (AMD EPYC), summing to 2.5 min.", "r²SCAN single point, 3 runs (20 atoms, spin-polarised, light settings): from 13 s (100 k-points) to 26 s (128 k-points) on 16 vCPUs (AMD EPYC), summing to 53 s.", "r²SCAN relaxation (10 atoms, 196 k-points, 5 steps): 25 s on 4 vCPUs (AMD EPYC).", "r²SCAN single point with band energies (10 atoms, 256 k-points, bands at 126 k-points): 16 s on 16 vCPUs (AMD EPYC).", "r²SCAN single point with density of states (10 atoms, 147 k-points, 1,176-point k-mesh for the density of states): 20 s on 4 vCPUs (AMD EPYC).", "r²SCAN+SOC single point with density of states (10 atoms, 147 k-points, 1,176-point k-mesh for the density of states): 44 s on 16 vCPUs (AMD EPYC).", "Together these used 44 vCPU-minutes."]}}